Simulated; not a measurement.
{"formula": "YOF", "space_group": "P4/nmm", "property": "doping limits", "method": {"name": "r²SCAN supercells of the charged native defects, at one k-point, relaxed in VASP, given their energies by single points in our DFT code, corrected for their size, and set against HSE06's band edges", "program": "VASP 6.6.1 for the supercells' structures, with our DFT code for their energies, our DFT code for the band edges and the permittivity, and pydefect 0.10.1 for the correction", "known_error": "Where two crystals' limits differed by 0.75 eV or more, the one with the lower value had reached the higher measured carrier density in 26 of 26 p-type pairs, mostly against three oxides, and 36 of 47 n-type ones, and in wide gaps the limits can be too hopeful by 0.7 eV or more. Those tests had VASP's energies for the supercells, and not our DFT code's. The cells weren't relaxed again in our DFT code, which would usually change the energies only slightly."}, "notes": ["The limits are from vacancies of Y, O and F; interstitial Y, O and F; the antisites F on O, F on Y, O on Y, Y on F, Y on O and O on F. Net charges are in brackets, with any spin. With its electrons paired, each is taken at its usual charges, or, if it has none, at growing charges of both signs, up to one that is too great for it, and beyond 4 only as far as its ions' full charges lead. Unpaired electrons are tried where one of those states has a level for them. A listed state needn't be the defect's stable one anywhere in the gap, and at a high charge may include carriers that the host traps beside it. The supercell has 60 atoms, and its images lie 10.2 Å apart. There, at one mean-value k-point, away from Γ, VASP relaxed 81 defect structures with PBEsol, and then, with r²SCAN, each defect's best at each charge that it held. A relaxation stops, often at its first step in the second functional, once it is predicted to gain under 4 meV more in the first or 8 meV in the second, and that gain is counted. One that runs out of steps may have up to 50 meV left. The size correction (after Kumagai and Oba) uses a static permittivity of 9.2 to 15.8 by axis.", "A limit is the Fermi level at which the first of these native defects costs nothing, and says nothing of whether a dopant dissolves or is shallow. The growth may be as rich in F as the element is at 0 K, and isn't limited by the hot gas.", "The remaining notes are on the crystal's structure and ground state.", "A real form can lie above another if it is made at high pressure or temperature. DFT can also misrank two forms, as r²SCAN puts rutile above anatase, and hcp Co above bcc.", "The gap in r²SCAN is typically 20 to 30% too narrow, by our tests."], "caution": "Some of these results are doubtful; see the notes after them.", "values": {"host_band_gap_eV": 6.64, "p_type_limit_above_valence_band_eV": 1.81, "n_type_limit_below_conduction_band_eV": 1.35, "growth_for_these_limits": "the best for each doping"}, "structure": {"origin_choice": 2, "cell": {"a": 3.833, "c": 5.45}, "sites": [["Y", "2c", 0.25, 0.25, 0.2113], ["O", "2a", 0.75, 0.25, 0], ["F", "2b", 0.75, 0.25, 0.5]], "relaxed_in": "r²SCAN", "starting_structure": "a calculated one from the Materials Project"}, "ground_state": {"method": "r²SCAN", "program": "our DFT code", "energy_above_hull_meV_per_atom": 17, "magnetic_order": "none"}, "notes_on_the_results": {"notes": ["Aligned by the mean electrostatic potential, HSE06's valence-band top lies 0.73 eV below r²SCAN's, and its conduction-band bottom 0.34 eV above r²SCAN's, whose gap is 5.57 eV with the supercell's settings. The chemical potentials are bounded by the crystal's competing phases, calculated in our DFT code with r²SCAN at 0 K, and by O₂ at 1000 K and 1 bar, with free energies from CODATA and the NIST-JANAF tables. Any lower form of its own formula is ignored.", "The formation energies and limits are from single points in our DFT code with r²SCAN, at the same k-point, on the structures that VASP relaxed in that functional. The elements' energies are our DFT code's too, as the chemical potentials are. The structures, the spins and the orbitals that decide which states count are VASP's. So are r²SCAN's own gap and band edges above. For O on Y (4+, spin 1/2) our DFT code didn't reach VASP's electronic state, so the energy is VASP's, plus the two codes' difference at that defect's nearest other charge, if it has one.", "p-type limit: 1.81 eV, counted from the valence-band top into the gap. With the Fermi level there, F on O (+) costs nothing. This is in the growth that favours p-type doping most, with chemical potentials, counted from the elements at 0 K, of −8.03 eV for Y, −1.10 eV for O and −3.45 eV for F, in equilibrium with O₂ gas at 1000 K and 1 bar and solid Y₂O₃ from the Materials Project.", "In that growth, with the Fermi level at the valence-band top, the formation energies, in the order in which the donors would pin it, are −1.81 eV for F on O (+), −2.80 eV for the O vacancy (2+), −1.18 eV for the F vacancy (+), −1.44 eV for Y on O (5+), an uncertain amount for Y on F (4+), 0.34 eV for interstitial Y (3+), 1.93 eV for Y on O (4+, spin 1/2), 3.37 eV for O on Y (4+, spin 1/2), 3.08 eV for Y on F (3+, spin 1/2), 3.68 eV for O on Y (3+), 1.31 eV for the O vacancy (+, spin 1/2), 5.94 eV for F on Y (4+), 5.71 eV for Y on O (3+), 3.81 eV for O on Y (2+, spin 1/2), 4.03 eV for interstitial Y (2+, spin 1/2), 5.41 eV for F on Y (2+, spin 1), 3.05 eV for interstitial F (+), 6.80 eV for Y on F (2+, spin 1), 9.66 eV for Y on O (2+, spin 1/2), 5.09 eV for O on Y (+), 6.43 eV for F on Y (+, spin 1/2), 11.24 eV for Y on F (+, spin 3/2) and 14.03 eV for Y on O (+, spin 1). Where an amount is called uncertain, the potentials at the distant atoms, on which its correction for the supercell's size is aligned, disagree among themselves. Where a defect costs more at a greater charge, by these energies it never takes that charge with the Fermi level in the gap. For a lower form of interstitial F (+) and a lower form of F on Y (4+) there is only a rough estimate from PBEsol, by which each would pin the Fermi level later. F on O (+) has 4 Y at 2.36 Å, 4 O at 2.63 Å and 2 F at 2.65 Å, where O had 4 Y at 2.24 Å, 4 O at 2.71 Å and 2 F at 2.73 Å.", "n-type limit: 1.35 eV, counted from the conduction-band bottom into the gap. With the Fermi level there, O on F (−) costs nothing. This is in the growth that favours n-type doping most, with chemical potentials, counted from the elements at 0 K, of 0.00 eV for Y, −6.52 eV for O and −6.06 eV for F, in equilibrium with elemental Y and solid Y₃O₂F₅ (structure by analogy). The limit depends on how stable solid Y₃O₂F₅ really is, for which only a predicted structure was used.", "In that growth, with the Fermi level at the conduction-band bottom, the formation energies, in the order in which the acceptors would pin it, are −1.35 eV for O on F (−), −0.78 eV for the F vacancy (−), −1.28 eV for the F vacancy (2−, spin 1/2), −0.59 eV for interstitial F (−), −0.87 eV for the Y vacancy (3−), 4.51 eV for Y on O (3−), 3.89 eV for the Y vacancy (2−, spin 1/2), 6.82 eV for O on Y (3−), 4.77 eV for Y on O (2−, spin 1/2), 8.38 eV for F on Y (2−), 5.24 eV for Y on O (−), 10.94 eV for O on Y (2−, spin 1/2), 13.31 eV for F on Y (−, spin 1/2) and 14.67 eV for O on Y (−). For interstitial F (2−), interstitial O (2−), F on Y (4−), F on Y (3−), a lower form of O on Y (3−), O on Y (5−), O on Y (4−), Y on F (2−), Y on F (4−) and Y on O (4−) there is only a rough estimate from PBEsol, by which each would pin the Fermi level later. O on F (−) has 4 Y at 2.34 Å, 2 O at 2.79 Å and 4 F at 2.83 Å, where F had 4 Y at 2.48 Å, 4 F at 2.71 Å and 2 O at 2.73 Å.", "HSE06 often falls short in a gap this wide. DD-RSH-CAM, a hybrid whose exact exchange follows the crystal's screening in r²SCAN, puts the band edges 8.4 eV apart, by our DFT code and without spin–orbit coupling. In oxides that is often 0.5 eV or more too wide. With its edges in place of HSE06's, the same defects would give a p-type limit of 3.06 eV and an n-type limit of 1.87 eV. In our tests on four oxides and nitrides, published n-type limits lay within about 0.2 eV of DD-RSH-CAM's, and three p-type ones between the two hybrids'.", "F on Y (3+) and F on Y (5+) are left out, since each doesn't hold that charge here, and takes electrons from the valence band or from distant atoms. Whether a defect holds a charge was tested only in PBEsol or r²SCAN, so a state that is left out might be held with the Fermi level between r²SCAN's band edge and HSE06's. A hole or an electron in a wide orbital that is made of a band's own states is taken to move with that band's edge from r²SCAN to HSE06. The formation energies above include that change, which is 1.46 eV for F on Y (4+).", "The remaining notes are on the crystal's structure and ground state.", "The crystal lies 17 meV per atom above another structure of this formula, a measured one (COD 2106385) in space group R-3m."]}, "run_times": {"this_property": ["Our DFT code, r²SCAN single point, 39 runs: from 4 s (6 atoms, 108 k-points) to 74 s (60 atoms, 1 k-point, spin-polarised, charged cell) on 4 vCPUs, summing to 23 min.", "Our DFT code, HSE06 single point with band energies (6 atoms, 64 k-points, bands at 4 k-points): 15 s on 16 vCPUs (AMD EPYC).", "Our DFT code, r²SCAN single point with band energies (6 atoms, 216 k-points, bands at 4 k-points): 5 s on 4 vCPUs (AMD EPYC).", "Our DFT code, r²SCAN DFPT Γ-point phonons, permittivity and Born charges with their ground state (6 atoms, 108 k-points, 108-point k-mesh for the density and further k-points of its own for the field's response): 17 s on 4 vCPUs (AMD EPYC).", "pydefect, finite-size charge corrections, 124 runs: 1 to 4 s each on 4 vCPUs, summing to 4.4 min.", "Our DFT code, r²SCAN DFPT permittivity and Born charges with their ground state (6 atoms, 108 k-points, 108-point k-mesh for the density and further k-points of its own for the field's response): 9 s on 4 vCPUs (AMD EPYC).", "Our DFT code, RPA@r²SCAN dielectric matrix at one q-point with its ground state (6 atoms, 4 k-points, 719 empty bands, 150 eV screening cutoff): 6 s on 4 vCPUs (AMD EPYC).", "Our DFT code, DD-RSH-CAM single point (6 atoms, 64 k-points): 9 s on 16 vCPUs (AMD EPYC).", "Our DFT code, DD-RSH-CAM's screened stand-in single point with band energies (6 atoms, 64 k-points, bands at 4 k-points): 18 s on 16 vCPUs (AMD EPYC).", "Its runs, timed or not, include those on the perfect crystal, and any on an element, but not those behind its hull of competing phases."]}}